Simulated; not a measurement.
{"formula": "Sr2YbI6", "space_group": "P-31m", "property": "Bader charges", "method": {"name": "r²SCAN+rVV10, with Bader's analysis of the density", "program": "our DFT code", "known_error": "In our tests on over 100 crystals, our DFT code's and VASP's mean charges of an element differed by 0.01 e in the median, and by about 0.3 e at most, in perchlorates, where our DFT code's match a calculation with all the electrons."}, "notes": ["A Bader charge is not an oxidation state: in a salt it's usually smaller, and in an alloy it also counts how the atoms share the space.", "Our own script averages the atoms' charges, and gives any maximum of the density on a bond between two like atoms of a non-metal or metalloid to those atoms.", "The values leave out spin–orbit coupling.", "The remaining notes are on the crystal's structure and ground state.", "r²SCAN binds trivalent Yb too weakly, by about 0.6 eV for each Yb atom beyond its usual error, and divalent YbCl₂ by 0.4, in our tests against measurement.", "r²SCAN puts ytterbium's filled 4f states too high, so the real gap may be much wider than r²SCAN's.", "With spin–orbit coupling a gap in r²SCAN+rVV10 is usually too narrow, so it needn't be nearer the real one than the gap without."], "values": {"mean_charges_e": {"Sr": 1.54, "Yb": 1.51, "I": -0.77}, "mean_basin_volumes_Å3": {"Sr": 20.4, "Yb": 18.6, "I": 54.7}}, "structure": {"cell": {"a": 8.013, "c": 7.043}, "sites": [["Sr", "2c", "1/3", "2/3", 0], ["Yb", "1b", 0, 0, 0.5], ["I", "6k", 0.3288, 0, 0.2616]], "relaxed_in": "r²SCAN+rVV10", "starting_structure": "a calculated one from the Alexandria database"}, "ground_state": {"method": "r²SCAN+rVV10", "program": "our DFT code", "energy_above_hull_meV_per_atom": 52, "magnetic_order": "none"}, "run_times": {"this_property": ["Our DFT code, r²SCAN+rVV10 single point with Bader charges (9 atoms, 150 k-points): 41 s on 4 vCPUs (Intel Xeon)."]}}